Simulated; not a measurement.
{"fragment": "Al(CH3CH(CH2)CH3)(iPr-amd)", "formula": "AlC12H26N2", "abbreviations": {"CH3CH(CH2)CH3": "isobutyl, C4H9", "iPr-amd": "N,N'-diisopropylacetamidinate, C8H17N2"}, "face": "θ-CuAl₂(001)", "about": "Part of a network of reactions for the thermal atomic layer deposition of CuAl2 on itself. The slab was cut from the crystal at rev-vdW-DF2's lattice (a = 6.044, c = 4.870 Å), and is 7.1 Å thick, with its lowest 55% of atoms held and Al outermost. In rev-vdW-DF2 it had the lowest surface energy of 29 endings of 9 low-index faces that aren't polar, each in its smallest cell, at chemical potentials midway between those of the film's equilibria with its two neighbouring solids. In rev-vdW-DF2's tests of this slab with Cl, CO and an adatom, a finer k-mesh than the energies' moved an energy of adsorption by up to 0.07 eV (5.8%), a wider cell (where the site was the same) by 0.02 eV (1.8%), and more held layers by 0.10 eV (8.0%), where the percentages are of those energies' mean size. The film is taken to be this form of the crystal, though it may grow in another, or be amorphous.", "method": "Plane-wave PAW DFT. rev-vdW-DF2 made the structures and vibrations, from starts that learned potentials proposed, and r²SCAN+rVV10, optB88-vdW and RPBE are single points on those structures. optB88-vdW is close kin to rev-vdW-DF2, so their agreement shows little, and RPBE has no dispersion, so it binds large fragments too weakly. A star marks what is adsorbed. Each fragment is alone in its cell on a clean face, where a film that grows is crowded and rough. Energies are electronic, with no zero-point energy unless they say so. The slab is Al80Cu30, with its lowest 60 atoms held, in a cell of 1.83 nm² by 25 Å, with a dipole correction. Its k-mesh is 2×2 shifted for structures and 3×3 for energies, which are extrapolated from a Gaussian smearing of 0.2 eV. Each energy had a search for lower electronic states. rev-vdW-DF2's also tested for a magnet, and the other methods have spin only where it found one. Free molecules and solids were relaxed in rev-vdW-DF2 too, in cells and meshes of their own, and each method has one cutoff for them and the slab. Atoms count as bonded within 1.22 times the sum of their covalent radii plus 0.1 Å, and hollows of different stacking aren't told apart. Wavenumbers are with the slab held still, so by the reduced mass the stretch of a bond to one of its atoms is too low, by up to about half where that atom is much the lighter.", "search": "The learned potential PET-MAD relaxed 112 starts, which were made by docking it at random sites. It then tried 96 changes to the lowest. Another learned potential relaxed 144 more starts. DFT relaxed 4 of the proposed structures.", "known_errors": ["Against 9 binding energies of H, O and small molecules on Ru, Rh and Ir, derived from measurements, the mean absolute error was 0.33 eV (29% of the mean size) in rev-vdW-DF2, 0.49 (43%) in r²SCAN+rVV10, 0.33 (29%) in optB88-vdW and 0.29 (25%) in RPBE. In rev-vdW-DF2, all of them were too strong. RPBE's error is mostly that of NH₃ and two alkanes, which it binds too weakly or not at all. In rev-vdW-DF2, 7 differences between them of over 0.2 eV (0.61 on average) were 25% off, and 100% had the right sign. So rev-vdW-DF2 missed our pass mark (0.2 eV and 25%, with differences under 50% off and 85% right in sign). Trends between faces are barely tested. No measured case had a halogen, a precursor or a large ligand, or was on Mo or a compound.", "In all 26 whole reactions that were checked against tabulated enthalpies (of metal halides, carbonyls and RuO₄), all four methods put the way from the gaseous precursor to the film too far uphill, by a mean 1.6 to 1.9 eV a molecule (47% to 57% of the mean size). Their spread doesn't show this error, and how it's shared among the steps is unknown.", "A random 75 early fragments were searched again, about three times as hard and from another seed. In rev-vdW-DF2 that found a state over 0.1 eV lower (3% of a mean formation energy) in 6 of them, by at most 0.8 eV. The larger ones among them had had about 50 to 65 starts on PET-MAD, where later ones have 112."], "formation_energy_eV": {"reaction": "Al(solid) + 12 CH4(g) + 2 NH3(g) → Al(CH3CH(CH2)CH3)(iPr-amd)* + 14 H2(g)", "rev-vdW-DF2": 6.8, "r²SCAN+rVV10": 8.11, "optB88-vdW": 6.28, "RPBE": 11.44, "range": "5.16 eV, 63% of their mean size (1.83 eV without RPBE)", "signs": "agree"}, "in_rev-vdW-DF2": {"bonded": "Al to 2 Al; C to 1 Al; N to 1 Al (×2)", "bonds_to_the_slab_Å": {"Al1–Al(s)": [2.57, 3.07], "C19–Al(s)": [2.1], "N20–Al(s)": [2.03], "N31–Al(s)": [2.01]}, "own_bonds_Å": {"Al1–C2": 2.02, "C2–C5": 1.54, "C5–C7": 1.53, "C5–C11": 1.53, "Al1–C19": 2.52, "C15–C19": 1.52, "Al1–N20": 1.99, "C19–N20": 1.56, "N20–C21": 1.51, "C21–C23": 1.54, "C21–C27": 1.53, "Al1–N31": 1.98, "C19–N31": 1.56, "N31–C32": 1.51, "C32–C34": 1.53, "C32–C38": 1.54}, "bader_charge_e": "not given, as its basins were doubtful", "work_function_eV": {"clean": 4.06, "with_it": 3.54}, "largest_move_of_a_slab_atom_Å": 0.62, "poses_and_their_eV_above_it_on_the_structures_mesh": [["Al to 2 Al; C to 1 Al; N to 1 Al (×2)", 0.0], ["Al to 3 Al; C to 1 Al; N to 1 Al (×2)", 0.01], ["Al to 2 Al; C to 1 Al; N to 1 Al (×2)", 0.04], ["Al to 4 Al and 1 Cu; C to 1 Al; N to 1 Al (×2)", 0.07]], "structure_Å": "Al1 0.00 0.00 2.48; C2 -0.42 -0.76 4.30; H3 0.53 -0.82 4.86; H4 -1.02 -0.01 4.85; C5 -1.13 -2.13 4.37; H6 -1.23 -2.40 5.44; C7 -2.55 -2.06 3.80; H8 -2.52 -1.77 2.73; H9 -3.17 -1.32 4.33; H10 -3.05 -3.04 3.86; C11 -0.33 -3.24 3.69; H12 0.67 -3.35 4.13; H13 -0.20 -3.02 2.61; H14 -0.85 -4.21 3.77; C15 1.66 3.13 3.31; H16 2.75 3.25 3.27; H17 1.25 4.14 3.16; H18 1.39 2.81 4.33; C19 1.18 2.21 2.20; N20 1.81 0.78 2.26; C21 2.79 0.46 3.36; H22 2.36 0.83 4.31; C23 4.20 1.06 3.20; H24 4.78 0.87 4.12; H25 4.72 0.57 2.36; H26 4.21 2.14 3.02; C27 2.97 -1.06 3.47; H28 2.02 -1.60 3.53; H29 3.55 -1.30 4.37; H30 3.53 -1.44 2.60; N31 -0.35 1.94 2.25; C32 -1.19 2.51 3.37; H33 -0.69 2.26 4.32; C34 -2.56 1.81 3.35; H35 -3.13 2.12 2.46; H36 -2.48 0.72 3.34; H37 -3.14 2.11 4.24; C38 -1.45 4.02 3.33; H39 -1.98 4.31 4.26; H40 -2.11 4.28 2.49; H41 -0.55 4.64 3.26; Al(s) -0.66 -0.84 0.13; Al(s) 2.30 0.05 0.44; Al(s) 1.77 2.93 0.32; Al(s) -1.06 2.26 0.39"}, "run_times": ["a search for a fragment's poses with the learned potential PET-MAD (151 atoms): 1,376 s on 16 vCPUs (AMD EPYC).", "relaxations with a learned potential, and not DFT (151 atoms): 40 s on one shared H100.", "rev-vdW-DF2 relaxation of a slab, 5 runs (110 to 151 atoms): 31 to 1,095 s each on 16 vCPUs (AMD EPYC, Intel Xeon).", "rev-vdW-DF2 single point on a slab, with a search for lower electronic states, 4 runs (110 to 151 atoms): 31 to 244 s each on 16 vCPUs (AMD EPYC).", "r²SCAN+rVV10 single point on a slab, with a search for lower electronic states, 2 runs (110 to 151 atoms): 165 to 711 s each on 16 vCPUs (AMD EPYC, Intel Xeon).", "optB88-vdW single point on a slab, with a search for lower electronic states, 2 runs (110 to 151 atoms): 66 to 132 s each on 16 vCPUs (AMD EPYC, Intel Xeon).", "RPBE single point on a slab, with a search for lower electronic states, 2 runs (110 to 151 atoms): 41 to 83 s each on 16 vCPUs (AMD EPYC).", "rev-vdW-DF2 force constants of an adsorbate by finite differences in the DFT code, 7 runs (151 atoms): 769 to 1,812 s each on 16 vCPUs (AMD EPYC, Intel Xeon)."]}